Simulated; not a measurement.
{"formula": "HgCdTe2", "space_group": "P3m1", "property": "point defect", "of": {"defect": "F on Te's site", "site": ["Te", "1a", 0, 0, 0.3747]}, "method": {"name": "HSE06 supercell at one k-point, with the atoms held where r²SCAN+rVV10 left them after a search in PBEsol, and corrected for its size", "program": "VASP 6.6.1, with our DFT code for the band gap and the permittivities, and pydefect 0.10.1 for the correction", "known_error": "Twenty donors' levels were 0.13 eV from measured ones on average, but the eight deeper than 0.1 eV were 0.3 off and the worst 1.2."}, "notes": ["Charges from +1 to −1 were calculated, in a supercell of 48 atoms whose images lie 11.9 Å apart. There, at one mean-value k-point, away from Γ, VASP relaxed 15 defect structures with PBEsol, and then, with r²SCAN+rVV10, the best at each charge that the defect held. A relaxation stops, often at its first step in the second functional, once it is predicted to gain under 4 meV more in the first or 8 meV in the second, and that gain is counted. One that runs out of steps may have up to 50 meV left. The size correction (after Kumagai and Oba) uses a static permittivity of 14.0 to 14.4 by axis, from our DFT code's perturbation theory with r²SCAN. That functional gives this crystal a direct gap of only 0.24 eV, so the permittivity is a rough one, from a coarse k-mesh that avoids the points of high symmetry. Of two sites it is on the one that is lowest at a charge of +1, by 0.11 eV in PBEsol. Its other charges were started only there, and on another site its levels may differ.", "A shallow level's depth isn't the hybrid's own, since the model takes its mass and permittivity from the study in r²SCAN.", "The remaining notes are on the crystal's structure and ground state.", "With spin–orbit coupling a gap in r²SCAN+rVV10 is usually too narrow, so it needn't be nearer the real one than the gap without."], "caution": "Some of these results are doubtful; see the notes after them.", "values": {"host_band_gap_eV": 0.61, "stable_charges": [1, 0], "transition_levels": [{"charges": "+1/0", "above_valence_band_eV": 0.61, "below_conduction_band_eV": 0.0, "kind": "shallow donor"}]}, "structure": {"cell": {"a": 4.606, "c": 7.556}, "sites": [["Hg", "1a", 0, 0, 0], ["Cd", "1b", "1/3", "2/3", 0.4985], ["Te", "1a", 0, 0, 0.3747], ["Te", "1b", "1/3", "2/3", 0.8731]], "relaxed_in": "r²SCAN+rVV10", "starting_structure": "a calculated one from the Open Quantum Materials Database"}, "ground_state": {"method": "r²SCAN+rVV10", "program": "our DFT code", "energy_above_hull_meV_per_atom": 9, "magnetic_order": "none"}, "notes_on_the_results": {"notes": ["VASP then ran HSE06 on two of the defect's structures and on the perfect cell, with the atoms held. Those are the states that were stable in r²SCAN or might become so, and the hybrid hasn't tested any other charge. The valence-band top is the perfect cell's highest level, moved by r²SCAN's step from its k-point to the true top, and the gap of 0.6 eV is HSE06's by our DFT code. Spin–orbit coupling is left out, and may narrow that gap by up to a few tenths of an eV.", "As the Fermi level rises through the gap, the defect's charge goes from +1 to 0. (+1/0) is shallow: no deeper state of its electron was found, and a hydrogen-like model with a calculated band mass of 0.061 free-electron masses binds it by under 0.01 eV. No negative state was found to be stable in the gap (though the crossing (+1/−1) lies only 0.27 eV inside the conduction band).", "Counting from the valence-band top, the study from r²SCAN+rVV10's energies, in the same gap, has (+1/−1) at 0.58 eV.", "At a charge of +1, it has 2 Cd at 2.20 Å, where Te had 3 Cd at 2.82 Å and 1 Hg at 2.83 Å (of which 1 Hg is now 4.15 Å away and 1 Cd is now 3.96 Å away), and lies 0.9 Å off the site, and one Hg atom has moved 0.7 Å away from the defect's site.", "With so narrow a gap in r²SCAN the bands are far from parabolic, so the band mass is rough, and so is a shallow level's depth. Only the nearest neighbours are listed, so longer bonds may be left out.", "Another form of this crystal is 5 meV per atom lower, so this one may be unstable to a distortion that this supercell can't hold.", "The remaining notes are on the crystal's structure and ground state.", "In r²SCAN+rVV10, a gap as narrow as this crystal's is often half the real one, or less."]}, "run_times": {"this_property": ["Our DFT code, r²SCAN single point, 2 runs (4 atoms): 4 s (75 k-points) and 8 s (320 k-points) on 4 vCPUs (AMD EPYC).", "Our DFT code, r²SCAN single point with band energies, 4 runs (4 atoms, 196 k-points): from 7 s (bands at 7 k-points) to 11 s (bands at 117 k-points) on 4 vCPUs (AMD EPYC), summing to 35 s.", "Our DFT code, HSE06 single point (4 atoms, 144 k-points): 26 s on 16 vCPUs (AMD EPYC).", "Our DFT code, HSE06 single point with band energies (4 atoms, 144 k-points, bands at 4 k-points): 45 s on 16 vCPUs (AMD EPYC).", "Our DFT code, r²SCAN DFPT permittivity and Born charges with their ground state (4 atoms, 75 k-points): 2.5 min on 4 vCPUs (AMD EPYC).", "Our DFT code, r²SCAN DFPT Γ-point phonons with their ground state (4 atoms, 75 k-points): 6.7 min on 4 vCPUs (AMD EPYC).", "pydefect, finite-size charge corrections, 17 runs: 2 to 3 s each on 4 vCPUs, summing to 37 s.", "Its runs, timed or not, include those on the perfect crystal, and the semilocal search for the defect's structures."]}}